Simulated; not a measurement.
{"material": "P6/mmm TaB₂(10-11) on P6₃22 Ni₃N(10-11)", "family": "joints between two conductors", "design": {"substrate": "Ni3N", "film": "TaB2", "fit": 1}, "method": "One abrupt interface between two stoichiometric slabs in vacuum, at 0 K, with the film strained to the substrate. Indices are on the axes of each space group's standard setting. Each crystal was relaxed beforehand in r²SCAN+rVV10 in VASP. The learned potential PET-MAD ranked its faces and endings, and with D3 chose the arrangement, and but for magnetic metals and some other magnets set the film's thinning and inner displacements and each slab's far face, which DFT holds as they are. r²SCAN+rVV10 in our DFT code (PAW, 480 eV, dipole correction) relaxed up to 6 Å on each side of the interface, and the same atoms of each slab alone, for up to three pairs of endings. The values are those of the pair with the highest work of separation less the cost of its two cuts, which is the potential's less what the bare slabs gain in DFT.", "check_against_measurements": {"summary": "The works were compared with published values for 30 pairs. The 6 pairs of solid elements, whose values rest on estimated surface energies, were 0.27 J/m² off (root mean square), but the 24 of a metal on a carbide, nitride or boride, mostly measured as liquid drops and then raised by 28% (the median by which the solid metals' calculated surface energies exceed their liquids' measured surface tensions), were 1.3 J/m² too high on average, and their differences hardly beat predicting none (1.15 against 1.26 J/m²). The work functions of 41 faces, nearly all of elements, were 0.31 eV off, and 0.11 eV too low on average. Works between other compounds, and the distance, are unchecked. About a fifth of the library was added after this comparison: most of its magnets, ordered alloys and semimetals, every crystal of over 24 atoms, and those with Pr, Nd or a noble gas.", "properties": {"work of separation": {"bar": "missed, with an error in a change of 1.18 J/m², against a bar of 0.45 and 1.44 for predicting no change", "least_change_taken_as_resolved": "1.45 J/m²"}, "contact potential": {"bar": "missed, with an error in a change of 0.41 eV, against a bar of 0.30 and 0.82 for predicting no change", "least_change_taken_as_resolved": "0.45 eV"}}}, "warnings": ["Nothing tests how far the two crystals would react in time, or whether this interface could be grown. Other faces, endings or oxygen contents can give very different values."], "substrate": {"formula": "Ni3N", "space_group": "P6_322", "lattice_lengths_A": [4.57, 4.57, 4.228], "face": "(10-11)", "cells_in_the_ending": 1, "outer_planes_before_relaxing": "Ni, Ni at 0.5 Å, Ni at 1.0 Å, NiN at 1.6 Å", "on_the_relaxed_bare_face": "each element's outermost atom lies at a depth of 0.0 Å for Ni and 1.4 Å for N", "bare_work_function_eV": 4.44}, "film": {"formula": "TaB2", "space_group": "P6/mmm", "lattice_lengths_A": [3.082, 3.082, 3.31], "face": "(10-11)", "cells_in_the_ending": 1, "outer_planes_before_relaxing": "B, Ta at 0.3 Å, B at 0.7 Å, B at 2.1 Å", "on_the_relaxed_bare_face": "each element's outermost atom lies at a depth of 0.0 Å for B and 0.4 Å for Ta", "note": "The lattice lengths are the unstrained crystal's, and the bare levels the strained film's.", "bare_work_function_eV": 4.49}, "fit": "2 cells of TaB₂(10-11) on 1 of Ni₃N(10-11), with [2-1-1-3] along [1-210], in 26.5 Å² and 68 atoms; the film is strained by +2.0% and −1.0% in the plane and −0.1% along its normal", "values": {"work_of_separation_J_per_m2": 4.94, "shortest_distance_across_A": 1.92, "contact_potential_eV": 0.04}, "standard_errors": {}, "definitions": {"work_of_separation_J_per_m2": "The energy to part the interface into two relaxed slabs, with the film still strained.", "shortest_distance_across_A": "The shortest distance between an atom of the substrate and one of the film.", "contact_potential_eV": "The film's work function less the substrate's, on the bare faces that join."}, "search": ["the learned potential PET-MAD, with D3's dispersion, relaxed 96 placings of 3 pairs of endings, and has a work of separation of 5.38 J/m² for this one", "Ni₃N ends, before relaxing and in one cell of its face, in Ni, Ni at 0.5 Å, Ni at 1.0 Å, NiN at 1.6 Å", "TaB₂ ends, before relaxing and in one cell of its face, in B, Ta at 0.3 Å, B at 0.7 Å, B at 2.1 Å"], "other_endings": ["in the same DFT with Ni₃N ending in Ni, Ni at 0.5 Å, NiN at 1.1 Å, NiN at 1.6 Å, which ranks 0.55 J/m² behind: contact potential +0.03 eV and work of separation 4.28 J/m², with a bare work function of 4.46 eV for Ni₃N and B–Ni nearest across (its joined cell's furthest atom, of Ni, moved 0.29 Å)", "in the same DFT with Ni₃N ending in Ni, NiN at 0.6 Å, NiN at 1.1 Å, Ni at 1.4 Å, which ranks 1.12 J/m² behind: contact potential −0.14 eV and work of separation 3.70 J/m², with a bare work function of 4.63 eV for Ni₃N and B–Ni nearest across (its joined cell's furthest atom, of B, moved 0.21 Å)"], "bonding": "shortest distance across 1.92 Å (B–Ni, the film's atom first); contacts within 1.17 times their covalent radii and 0.7 Å of both atoms' shortest: B–Ni 30.2 per nm² at 1.92–2.36 Å, Ta–Ni 11.3 per nm² at 2.75–3.33 Å", "structure": {"cell_A": [[4.57, 0.0, 0.0], [2.285, 5.791, 0.0], [0.0, 0.0, 35.84]], "symbols": "Ni N Ni N Ni Ni Ni Ni Ni N Ni N Ni Ni Ni Ni Ni N Ni N Ni Ni Ni Ni Ni N Ni N Ni Ni Ni Ni B Ta B B Ta B B Ta B B Ta B B Ta B B Ta B B Ta B B Ta B B Ta B B Ta B B Ta B B Ta B", "substrate_atoms": 32, "positions_from_the_learned_potential_A": [[0.77, 1.8, 6.55], [4.47, 3.36, 6.64], [3.88, 5.01, 6.89], [2.27, 0.89, 7.03], [3.02, 2.57, 7.31], [3.81, 0.15, 7.77], [5.37, 3.51, 8.26], [1.57, 1.02, 8.79], [3.03, 4.36, 9.21], [4.57, 0.26, 9.46], [3.79, 1.93, 9.72], [4.57, 3.61, 9.94], [5.33, 5.29, 10.2], [1.53, 2.81, 10.65], [0.79, 0.38, 11.15], [3.82, 3.74, 11.64], [3.03, 1.25, 12.08], [2.29, 2.95, 12.33], [6.06, 4.62, 12.59], [4.56, 0.5, 12.84], [5.34, 2.18, 13.07], [3.8, 5.51, 13.58], [3.17, 3.08, 13.96], [3.8, 0.63, 14.54], [5.34, 4.01, 14.97], [4.53, 5.65, 15.27], [1.48, 1.55, 15.44], [2.36, 3.24, 15.55], [3.03, 4.99, 16.25], [3.84, 2.48, 16.46], [2.99, 0.15, 16.99], [1.56, 3.2, 17.18], [2.34, 1.75, 29.29], [3.51, 5.5, 28.88], [3.52, 0.53, 29.03], [4.55, 0.9, 27.25], [2.27, 1.73, 26.89], [4.54, 2.55, 26.57], [2.19, 0.04, 25.18], [4.46, 0.86, 24.84], [2.15, 1.67, 24.5], [3.2, 2.06, 23.11], [4.32, 5.77, 22.77], [4.3, 0.79, 22.43], [0.79, 1.17, 21.04], [3.06, 1.98, 20.69], [4.18, 5.71, 20.36], [2.98, 0.31, 18.98], [0.68, 1.12, 18.63], [2.96, 1.94, 18.25], [5.77, 4.64, 29.29], [4.65, 2.6, 28.88], [2.38, 3.42, 29.03], [3.41, 3.8, 27.25], [5.7, 4.63, 26.89], [3.4, 5.44, 26.57], [5.62, 2.93, 25.18], [3.31, 3.75, 24.84], [5.58, 4.57, 24.5], [2.06, 4.95, 23.11], [5.47, 2.87, 22.77], [3.15, 3.69, 22.42], [4.21, 4.07, 21.05], [6.48, 4.9, 20.7], [5.32, 2.81, 20.38], [1.85, 3.21, 19.08], [4.1, 4.02, 18.69], [6.41, 4.86, 18.3]], "relaxed_positions_A": [[0.77, 1.8, 6.55], [4.47, 3.36, 6.64], [3.88, 5.01, 6.89], [2.27, 0.89, 7.03], [3.02, 2.57, 7.31], [3.81, 0.15, 7.77], [5.37, 3.51, 8.26], [1.57, 1.02, 8.79], [3.03, 4.36, 9.21], [4.57, 0.26, 9.46], [3.79, 1.93, 9.72], [4.57, 3.61, 9.94], [5.33, 5.29, 10.2], [1.53, 2.81, 10.65], [0.79, 0.38, 11.15], [3.82, 3.74, 11.64], [3.04, 1.26, 12.1], [2.28, 2.95, 12.33], [6.07, 4.62, 12.6], [4.56, 0.5, 12.84], [5.34, 2.18, 13.08], [3.8, 5.52, 13.58], [3.16, 3.09, 13.97], [3.79, 0.64, 14.54], [5.35, 4.04, 14.99], [4.52, 5.66, 15.29], [1.47, 1.55, 15.45], [2.36, 3.21, 15.56], [3.04, 4.97, 16.27], [3.85, 2.5, 16.44], [3.0, 0.15, 16.99], [1.56, 3.22, 17.19], [2.34, 1.73, 29.32], [3.51, 5.48, 28.91], [3.52, 0.51, 29.06], [4.55, 0.88, 27.28], [2.27, 1.71, 26.92], [4.53, 2.53, 26.6], [2.19, 0.02, 25.22], [4.45, 0.84, 24.87], [2.15, 1.66, 24.53], [3.2, 2.04, 23.14], [4.32, 5.76, 22.81], [4.3, 0.79, 22.45], [0.79, 1.17, 21.05], [3.06, 1.99, 20.72], [4.18, 5.71, 20.36], [2.99, 0.32, 18.99], [0.68, 1.12, 18.66], [2.95, 1.94, 18.24], [5.76, 4.63, 29.32], [4.65, 2.58, 28.91], [2.37, 3.41, 29.06], [3.41, 3.78, 27.28], [5.7, 4.61, 26.92], [3.39, 5.43, 26.6], [5.62, 2.92, 25.22], [3.31, 3.74, 24.87], [5.57, 4.55, 24.53], [2.06, 4.93, 23.14], [5.46, 2.86, 22.81], [3.16, 3.68, 22.45], [4.22, 4.08, 21.07], [6.48, 4.9, 20.74], [5.32, 2.81, 20.38], [1.87, 3.21, 19.09], [4.1, 4.03, 18.72], [6.43, 4.87, 18.31]], "largest_force_eV_per_A": 0.012}, "run_times": ["structure search with the learned potential PET-MAD and D3 (68 atoms): 162 s on 16 vCPUs (AMD EPYC).", "r²SCAN+rVV10 relaxation of a slab in our DFT code, 7 runs (32 to 68 atoms): 67 to 255 s each on 16 vCPUs (AMD EPYC, Intel Xeon).", "r²SCAN+rVV10 single point of a slab in our DFT code, 7 runs (32 to 68 atoms): 35 to 325 s each on 16 vCPUs (Intel Xeon)."]}